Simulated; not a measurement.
{"step": "MoI4* → MoI3* + I*", "covered_by": "C2H5*, 4 in the cell, or 3.6 a nm²", "face": "Mo(110)", "about": "Part of a network of reactions for the thermal atomic layer deposition of Mo on itself. The slab was cut from the crystal at rev-vdW-DF2's lattice (a = 3.149 Å), and is 6.7 Å thick, with its lowest 50% of atoms held. In rev-vdW-DF2's tests of this slab with Cl, CO and an adatom, a finer k-mesh than the energies' moved an energy of adsorption by up to 0.03 eV (1.5%), a wider cell (where the site was the same) by 0.02 eV (0.8%), and more held layers by 0.02 eV (0.9%), where the percentages are of those energies' mean size. ", "method": "Plane-wave PAW DFT in our DFT code. rev-vdW-DF2 made the structures and vibrations, from starts that learned potentials proposed, and r²SCAN+rVV10, optB88-vdW and RPBE are single points on those structures. optB88-vdW is close kin to rev-vdW-DF2, so their agreement shows little. RPBE has no dispersion, so it binds large fragments too weakly, to the slab and to each other. A star marks what is adsorbed. Energies are electronic, with no zero-point energy unless they say so. PET-MAD ran with D3 dispersion. The slab is Mo64, with its lowest 32 atoms held, in a cell of 1.12 nm² by 25 Å, with a dipole correction. Its k-mesh is 2×2 shifted for structures and 3×3 for energies, which are extrapolated from a Gaussian smearing of 0.2 eV. Each energy had a search for lower electronic states. rev-vdW-DF2's also tested for a magnet, and the other methods have spin only where it found one. In a bond or a structure the slab's atoms are marked (s) and the layer's (l), and z is from the slab's highest atom under the layer alone. Atoms count as bonded within 1.22 times the sum of their covalent radii plus 0.1 Å, and hollows of different stacking aren't told apart. Wavenumbers are with the slab held still, so by the reduced mass the stretch of a bond to one of its atoms is too low, by up to about half where that atom is much the lighter. The layer is held still too, so the stretch of a heavy atom's bond to one of its light atoms can be several times too low. The layer's copies are spectators, and whatever the equation names is added to them. Every structure has that same count, which stay whole on the slab but are arranged anew, and its energy is taken against the layer alone, as its own search arranged it, which needn't be the lowest way. What is added can squeeze the spectators into the rest of a small cell, which can cost more than on a wide face at this coverage. Only a metal atom that is added, bare or in a complex, may bond to spectators, and not if one of its ligands is their like. Any other bond to one counts as another species, and so as another step. Whether such a layer would form, or last at a process's temperature, isn't tested here. Each reactant and product is at its lowest found, in a cell of its own with the whole layer. But MoI4* was sought by landing the free molecule, so a lower form may lie behind a barrier. A path may pass through such a form, and the values still count from the given one.", "the_layer_alone_in_rev-vdW-DF2": {"copies_by_their_bonds": {"C to 1 Mo; C to 3 Mo; H to 1 Mo (×3)": 4}}, "search": "The learned potential PET-MAD began 18 scans and 40 guesses with the bonds half made, tried tops in 32 further arrangements of the spectators, and refined the lowest. DFT tried 3 of its lowest paths, and a lower one may exist. Moves between sites, of the spectators too, are taken to be faster than the step.", "known_errors": ["Against 15 barriers of small molecules on Ru, Rh, Ir and NiAl, derived from measurements (three are those of functionals that match molecular beams, one of them RPBE), the mean absolute error was 0.41 eV (46% of the mean size) in rev-vdW-DF2, 0.50 (55%) in r²SCAN+rVV10, 0.35 (39%) in optB88-vdW and 0.16 (18%) in RPBE. On average rev-vdW-DF2 put the 7 from the gas 0.56 eV (77%) too low, the 5 splittings on the surface 0.29 eV (31%) too low and the 3 recombinations 0.28 eV (22%) too high. In rev-vdW-DF2, 29 differences between them of over 0.2 eV (0.87 on average) were 58% off, and 86% had the right sign. So rev-vdW-DF2 missed our pass mark (0.2 eV and 25%, with differences under 50% off and 85% right in sign). RPBE met it. Trends between faces are barely tested. No measured case had a halogen, a precursor or a large ligand, or was on Mo or a silicide.", "In all 26 whole reactions that were checked against tabulated enthalpies (of metal halides, carbonyls and RuO₄), all four methods put the way from the gaseous precursor to the film too far uphill, by a mean 1.6 to 1.9 eV a molecule (47% to 57% of the mean size). Their spread doesn't show this error, and how it's shared among the steps is unknown.", "That check is of clean faces. Among spectators only two values were checked, water's binding among O on Ru and CO's barrier to burning among O on Rh (with 0.44 of a layer, against the measured 0.5), and the mean absolute error was 0.18 eV (20% of the mean size) in rev-vdW-DF2, 0.33 (37%) in r²SCAN+rVV10, 0.18 (21%) in optB88-vdW and 0.27 (30%) in RPBE. These are too few for a pass.", "A lower arrangement may exist. A fragment that is no step's reactant has seldom had such a start.", "Of 161 random states and tops on covered faces, a search twice as long from another seed found one lower by over 0.1 eV for 29 (18%), by 1.12 eV at most, and only a higher one for 25. It found one for 1 of the 2 that had none.", "In 14 random cases with no spin in the narrower cells, VASP's r²SCAN+rVV10 gave the saddles' heights over their two ends within 0.008 eV of this program's on average (1.0% of their mean size), and 0.04 eV at worst."], "outcome": "The top is a saddle that was converged on DFT's forces, with a negative curvature along its mode. DFT relaxations from its two sides gave the structures before and after it. Those could stop at 0.05 eV/Å, so either may be a shelf and no true minimum.", "top_above_the_reactants_eV": {"covered": {"rev-vdW-DF2": 0.34, "r²SCAN+rVV10": 0.41, "optB88-vdW": 0.22, "RPBE": 0.21, "range": "0.20 eV, 68% of their mean size (0.19 eV without RPBE)"}}, "top_above_the_free_molecule_eV": {"covered": {"rev-vdW-DF2": -4.93, "r²SCAN+rVV10": -5.06, "optB88-vdW": -4.94, "RPBE": -2.08, "range": "2.98 eV, 70% of their mean size (0.13 eV without RPBE)", "signs": "agree"}}, "entrance": "PET-MAD pressed the molecule through the layer onto the slab and lifted it off in several ways, and DFT relaxed only the highest point of the lowest one or two, with the height of its centre held and springs that keep its bonds from stretching far, which can raise it. A point whose layer then moved by over 0.8 Å is passed over, so the easiest way in may be lower. It lay 4.7 Å from the slab, and at -0.28 eV against the free molecule in rev-vdW-DF2. So no clear barrier over the gas was seen, but the potential may hide one further in.", "rates": {"about": "By transition-state theory, at kT/h over the highest in free energy of the top and the two sides, with no tunnelling, diffusion or count of equivalent paths. Where two fragments meet, a constant is per site, and is to be multiplied by both coverages. The adsorbate's atoms vibrate harmonically on a rigid slab, with imaginary modes and those under 50 cm⁻¹ raised to that, which understates the entropy of what is loosely bound. They leave out the layer's own vibrations and the entropy of its arrangements. The products apart have no energy here, so no rise to them is counted.", "°C": [200, 300, 400], "forward": {"rev-vdW-DF2_zero_point_change_to_the_top_eV": -0.01, "rev-vdW-DF2_prefactor_over_the_top_at_300_°C_per_s": "4.0e+12", "log10_rate_constant_per_s": {"rev-vdW-DF2": [9.1, 9.7, 10.2], "r²SCAN+rVV10": [8.4, 9.1, 9.7], "optB88-vdW": [10.3, 10.7, 11.0], "RPBE": [10.5, 10.8, 11.1], "range": [2.1, 1.7, 1.4], "range_without_RPBE": [1.9, 1.6, 1.3]}}, "from_the_gas": {"about": "Of an ideal gas that is trapped at every collision, and then either leaves or takes this step, on 15 sites a nm². It assumes a free way to where the path begins, which may be a ready hole in the layer, so the real chance may be orders of magnitude lower.", "collisions_per_site_and_s_at_10_Pa": [3300.0, 3000.0, 2800.0], "log10_chance_per_collision_if_the_way_in_is_free": {"rev-vdW-DF2": [0.0, 0.0, 0.0], "r²SCAN+rVV10": [0.0, 0.0, 0.0], "optB88-vdW": [0.0, 0.0, 0.0], "RPBE": [0.0, 0.0, 0.0], "range": [0.0, 0.0, 0.0], "range_without_RPBE": [0.0, 0.0, 0.0]}}}, "in_rev-vdW-DF2": {"apart": {"MoI4*": "Mo to 4 Mo; I to 1 Mo; I to 3 Mo (×2)"}, "along_the_path": {"before": {"eV_against_the_top_on_the_structures_mesh": -0.01, "parting_Mo1–I2_Å": 2.88, "bonded": "Mo to 4 Mo; I to 2 Mo; I to 3 Mo (×2)"}, "top": {"eV_against_the_top_on_the_structures_mesh": 0.0, "parting_Mo1–I2_Å": 3.04, "bonded": "Mo to 4 Mo; I to 3 Mo (×3)"}, "after": {"eV_against_the_top_on_the_structures_mesh": -0.3, "parting_Mo1–I2_Å": 3.93, "bonded": "Mo to 4 Mo; I to 3 Mo (×2); I to 2 Mo"}}, "at_the_top": {"bonds_to_the_slab_Å": {"Mo1–Mo(s)": [2.5, 2.5, 2.84, 3.05], "I2–Mo(s)": [2.79, 3.22, 3.23], "I3–Mo(s)": [2.83, 2.91, 3.34], "I5–Mo(s)": [2.83, 2.87, 3.1]}, "own_bonds_Å": {"Mo1–I2": 3.04, "Mo1–I3": 2.98, "Mo1–I4": 2.76, "Mo1–I5": 3.01}, "bader_charge_e": -1.2, "bader_charges_e": {"Mo1": 0.41, "I2": -0.38, "I3": -0.36, "I4": -0.51, "I5": -0.36}, "work_function_eV": {"the_layer_alone": 3.19, "with_it": 4.35}, "wavenumbers_cm-1": "26 45 47 56 63 74 77 84 101 106 109 112 116 147 206", "to_the_nearest_spectators_Å": ["I2–H(l) 2.63", "I5–H(l) 2.80", "I2–H(l) 2.83"], "structure_Å": "Mo1 0.00 0.00 1.87; I2 -2.43 1.71 2.52; I3 -2.27 -1.86 2.39; I4 1.20 -0.70 4.26; I5 1.19 2.73 2.32; Mo(s) -0.72 -1.45 -0.03; Mo(s) -1.68 1.15 -0.11; Mo(s) 1.93 -1.39 -0.04; Mo(s) 1.12 1.12 -0.05; Mo(s) -4.42 1.13 0.05; Mo(s) -2.56 3.69 -0.04; Mo(s) -2.59 -4.04 -0.13; Mo(s) -3.50 -1.44 -0.12; Mo(s) 0.20 3.72 -0.15; Mo(s) 2.93 3.72 -0.05; H(l) -2.27 4.29 2.00; H(l) 3.38 4.41 1.87; H(l) -5.23 1.90 2.16"}}, "doubts": ["Some of these results are doubtful; see the notes after them."], "notes_on_the_results": {"doubts": ["In rev-vdW-DF2 1 of 5 starts of MoI4* didn't stay as they were. The lowest of those became MoI3* + I*, 0.10 eV above the given state, which may be short-lived.", "On PET-MAD 13 of 56 starts of MoI4* broke up, so it may split where it reaches the slab, as most of those starts put it in a ready hole in the layer. Its state is only the lowest that stayed whole.", "On a rigid slab the saddle has no imaginary mode, so its lowest one is left out of the rates."]}, "run_times": ["a search for a fragment's layers with the learned potential PET-MAD (141 atoms): 2,968 s on 16 vCPUs (AMD EPYC).", "anneals by molecular dynamics, and relaxations with a learned potential, and not DFT (92 atoms): 131 s on one shared H100.", "relaxations with a learned potential, and not DFT (92 atoms): 2 s on one shared H100.", "rev-vdW-DF2 relaxation of a slab in our DFT code, 5 runs (92 atoms): 65 to 479 s each on 16 vCPUs (AMD EPYC, Intel Xeon).", "rev-vdW-DF2 single point on a slab in our DFT code, with a search for lower electronic states, 3 runs (92 to 97 atoms): 41 to 310 s each on 16 vCPUs (AMD EPYC).", "a search for a fragment's poses with the learned potential PET-MAD (69 atoms): 410 s on 16 vCPUs (AMD EPYC).", "a search for a fragment's poses among spectators with the learned potential PET-MAD (97 atoms): 840 s on 16 vCPUs (Intel Xeon).", "a search for a step's saddles with the learned potential PET-MAD (97 atoms): 1,761 s on 16 vCPUs (Intel Xeon).", "rev-vdW-DF2 search for a saddle and its ends in our DFT code, with the learned potential PET-MAD choosing the steps (97 atoms): 854 s on 16 vCPUs (AMD EPYC).", "r²SCAN+rVV10 single point on a slab in our DFT code, with a search for lower electronic states, 2 runs (92 to 97 atoms): 171 to 208 s each on 16 vCPUs (AMD EPYC).", "optB88-vdW single point on a slab in our DFT code, with a search for lower electronic states, 2 runs (92 to 97 atoms): 61 to 62 s each on 16 vCPUs (AMD EPYC).", "RPBE single point on a slab in our DFT code, with a search for lower electronic states, 2 runs (92 to 97 atoms): 38 to 47 s each on 16 vCPUs (AMD EPYC).", "rev-vdW-DF2 force constants of an adsorbate by finite differences in our DFT code (97 atoms): 572 s on 16 vCPUs (Intel Xeon)."]}